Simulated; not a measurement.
{"formula": "Pb2Bi2Se2S3", "space_group": "P-3m1", "property": "relaxed structure and formation energy", "method": {"name": "r²SCAN+rVV10", "program": "dft", "known_error": "On layered crystals in our tests, it missed measured formation enthalpies by 0.08 eV per atom and volumes by 1.9% on average. Its competing phases and elements may have used any of our builds. Put on one zero, their energies agreed within 0.13 meV per atom in nine of ten, but about one magnetic run in fifty ended in another state."}, "notes": ["A learned potential took the relaxation's first steps, and DFT finished it. No distortion of lower symmetry was looked for, except any that an order of spins or orbitals brings, so the crystal may be unstable against one.", "The values with spin–orbit coupling rest on a further run, with no atom moved. All the others leave it out. In our tests on four compounds of Pb, formation energies lay 0.12 eV per atom below measured enthalpies on average without the coupling, and 0.03 below with it.", "The hull is built from a list of measured and predicted phases of these elements, in the same method. Most of those were relaxed by a learned potential and then loosely by DFT, which in a few left the potential's cell as it was.", "Without spin–orbit coupling, which lowers free atoms of Tl, Pb, Bi and Po, the cohesive energy is too high.", "A label such as S1 counts that element's sites, in the structure's order.", "The formation energy is relative to fcc Pb, rhombohedral Bi, trigonal Se and orthorhombic S₈.", "Our list of phases has no other structure of this formula, so none was compared.", "Its two gaps alone don't show whether spin–orbit coupling has inverted the bands.", "Without spin–orbit coupling, the gap in r²SCAN+rVV10 of a compound of Pb, Bi or Po can be far wider than the real one, as it is in PbTe and Bi₂Te₃.", "With spin–orbit coupling a gap in r²SCAN+rVV10 is usually too narrow, unless the bands are inverted, so it needn't be nearer the real one than the gap without."], "caution": "Some of these results are doubtful; see the notes after them.", "values": {"formation_energy_eV_per_atom": -0.546, "energy_above_hull_meV_per_atom": 4, "cohesive_energy_eV_per_atom": 3.43, "band_gap_eV": 0.67, "gap_is_direct": true, "least_direct_gap_eV": 0.67, "density_g_per_cm3": 7.36, "volume_Å3_per_atom": 27.22, "magnetic_order": "none", "formation_energy_with_spin_orbit_eV_per_atom": -0.433, "band_gap_with_spin_orbit_eV": 0.13, "least_direct_gap_with_spin_orbit_eV": 0.13, "dimensions_of_bonding": 2, "is_polar": false, "nearest_neighbours_Å": {"Bi–Se": 2.85, "Pb–S": 2.95}, "neighbours": {"Pb": "6 S (3 at 2.95 and 3 at 2.96 Å) [PbS₆ octahedron]", "Bi": "3 Se at 2.85 Å and 3 S at 3.00 Å", "Se": "3 Bi at 2.85 Å", "S1": "6 Pb at 2.96 Å", "S2": "3 Pb at 2.95 Å and 3 Bi at 3.00 Å"}, "lowest_mixture_of_other_formulas": [{"formula": "PbBi2S4", "space_group": "Pnma", "share_of_atoms": 0.518, "formation_energy_eV_per_atom": -0.519, "structure_is_from": "the Materials Project"}, {"formula": "PbSe", "space_group": "Fm-3m", "share_of_atoms": 0.296, "formation_energy_eV_per_atom": -0.669, "structure_is_from": "the Materials Project"}, {"formula": "Bi2Se2S", "space_group": "R-3m", "share_of_atoms": 0.185, "formation_energy_eV_per_atom": -0.445, "structure_is_by_analogy": true}], "energy_above_that_mixture_meV_per_atom": 4}, "structure": {"cell": {"a": 4.138, "c": 16.522}, "sites": [["Pb", "2d", "1/3", "2/3", 0.1061], ["Bi", "2c", 0, 0, 0.3208], ["Se", "2d", "1/3", "2/3", 0.4144], ["S", "1a", 0, 0, 0], ["S", "2d", "1/3", "2/3", 0.789]], "relaxed_in": "r²SCAN+rVV10", "before_relaxation": {"source": "a guess, made by putting other elements into another crystal's structure, and relaxing or resizing it with learned potentials", "space_group": "P-3m1", "cell": {"a": 4.167, "c": 16.749}, "sites": [["Pb", "2d", "1/3", "2/3", 0.1049], ["Bi", "2c", 0, 0, 0.3173], ["Se", "2d", "1/3", "2/3", 0.4095], ["S", "1a", 0, 0, 0], ["S", "2d", "1/3", "2/3", 0.7911]]}}, "notes_on_the_results": {"notes": ["With a gap as narrow as this crystal's, r²SCAN+rVV10 can put the wrong valley lowest, as it does in Ge.", "Through its 6 S, Pb shares edges with 9 Pb and 3 Bi, and corners with 3 Pb (Pb–S–Pb 180°) and 3 Bi. Through its 3 Se and 3 S, Bi shares edges with 3 Pb and 6 Bi, and corners with 3 Pb.", "The strongest bonds, judged by their lengths, form layers, and the shortest contact between those is Se–Se at 3.70 Å.", "The relaxed crystal is itself among the listed phases, one built by analogy with a form of Pb₂Bi₂Te₂S₃.", "No moments survive from a start with parallel spins.", "The band gap is direct, at Γ."]}, "run_times": {"relaxation_and_ground_state": ["The learned potential PET-MAD, first guess at the structure, which DFT may not use (9 atoms): 14 s on 4 vCPUs (AMD EPYC).", "r²SCAN+rVV10 single point, 2 runs (9 atoms): 10 s (72 k-points) and 15 s (36 k-points, spin-polarised) on 4 vCPUs (Intel Xeon).", "r²SCAN+rVV10 relaxation, 2 runs (9 atoms): 6 s (225 k-points, 2 steps) and 8 s (98 k-points, 6 steps) on 16 vCPUs.", "r²SCAN+rVV10 single point with band energies (9 atoms, 144 k-points, bands at 95 k-points): 11 s on 16 vCPUs (AMD EPYC).", "r²SCAN+rVV10 single point with band energies (9 atoms, 144 k-points, bands at 4 k-points): 11 s on 4 vCPUs (Intel Xeon).", "r²SCAN+rVV10+SOC single point with band energies, 2 runs (9 atoms, 72 k-points): 7 s (bands at 7 k-points) and 9 s (with a search for the band edges over many further k-points) on 16 vCPUs.", "Together these used 14 vCPU-minutes."]}}